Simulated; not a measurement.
{"formula": "ZnNiP4O12", "space_group": "C2/c", "property": "electric field gradients and quadrupole couplings", "method": {"name": "r²SCAN+U (U = 2.4 eV on Ni)", "program": "our DFT code", "known_error": "In our tests on 74 crystals, none a known magnet or with a U, 83 quadrupole couplings lay typically 10% from the measured ones, but small ones can be far off, and in four salts with nearly degenerate d orbitals Fe's Mössbauer splittings were mostly 1.6 to 3 times too large."}, "notes": ["The gradients are for atoms at rest. Vzz is the tensor's principal value of largest size. A coupling is the size of eQVzz/h, for the isotope's tabulated quadrupole moment Q (Stone, IAEA, INDC(NDS)-0833, 2021). A site's number counts its element's sites in the structure's order.", "The gradient at Ni is less sure than the known error says. In our repeats of gradients over 0.3 × 10²¹ V/m² that passed our other checks, our DFT code's and VASP's sizes differed by over a quarter at 17 of 48 sites of Ni and 12 of 44 of Ir, against 4% of all others.", "The gradients are those of the magnetic state, whose order, uneven filling of the orbitals or slight distortion can give a site a gradient or an asymmetry that the structure's symmetry forbids. Where it makes a site's atoms differ, the largest is given. An NQR line leaves out the hyperfine field of that order, which would split it.", "The remaining notes are on the crystal's structure and ground state.", "In our tests on oxides of divalent Mn or Ni, the gap in r²SCAN with a U was mostly too narrow, by up to 1.8 eV.", "r²SCAN+U can choose the wrong magnetic order, or give one to a crystal that really has none."], "structure": {"cell": {"a": 11.699, "b": 8.265, "c": 9.898, "beta": 118.55}, "sites": [["Zn", "4e", 0, 0.5515, 0.25], ["Ni", "4c", 0.25, 0.25, 0], ["P", "8f", 0.0098, 0.2374, 0.4776], ["P", "8f", 0.1967, 0.0071, 0.6981], ["O", "8f", 0.0337, 0.3809, 0.4073], ["O", "8f", 0.0498, 0.2562, 0.9174], ["O", "8f", 0.0751, 0.1093, 0.1537], ["O", "8f", 0.1445, 0.1432, 0.5675], ["O", "8f", 0.2019, 0.4149, 0.8234], ["O", "8f", 0.2347, 0.0751, 0.8508]], "relaxed_in": "r²SCAN+U (U = 2.4 eV on Ni)", "starting_structure": "a calculated one from the Materials Project"}, "values": {"sites": {"Zn": {"Vzz_1e21_V_per_m2": 2.13, "asymmetry": 0.25, "Vzz_axis": "at 85° to its shortest bond (to O)", "isotope": "67Zn", "quadrupole_coupling_size_MHz": 6.29, "highest_NQR_line_MHz": 1.86}, "Ni": {"Vzz_1e21_V_per_m2": -2.31, "asymmetry": 0.28, "isotope": "61Ni", "quadrupole_coupling_size_MHz": 9.06, "highest_NQR_line_MHz": 4.59}, "P1": {"Vzz_1e21_V_per_m2": -7.06, "asymmetry": 0.59}, "P2": {"Vzz_1e21_V_per_m2": -7.0, "asymmetry": 0.66}, "O1": {"Vzz_1e21_V_per_m2": 10.2, "asymmetry": 0.12, "isotope": "17O", "quadrupole_coupling_size_MHz": 6.29, "highest_NQR_line_MHz": 1.88}, "O2": {"Vzz_1e21_V_per_m2": 8.66, "asymmetry": 0.65, "isotope": "17O", "quadrupole_coupling_size_MHz": 5.36, "highest_NQR_line_MHz": 1.5}, "O3": {"Vzz_1e21_V_per_m2": 14.0, "asymmetry": 0.23, "isotope": "17O", "quadrupole_coupling_size_MHz": 8.7, "highest_NQR_line_MHz": 2.58}, "O4": {"Vzz_1e21_V_per_m2": 13.7, "asymmetry": 0.36, "isotope": "17O", "quadrupole_coupling_size_MHz": 8.48, "highest_NQR_line_MHz": 2.48}, "O5": {"Vzz_1e21_V_per_m2": 9.16, "asymmetry": 0.67, "isotope": "17O", "quadrupole_coupling_size_MHz": 5.67, "highest_NQR_line_MHz": 1.59}, "O6": {"Vzz_1e21_V_per_m2": 9.83, "asymmetry": 0.08, "isotope": "17O", "quadrupole_coupling_size_MHz": 6.09, "highest_NQR_line_MHz": 1.82}}}, "ground_state": {"method": "r²SCAN+U", "program": "our DFT code", "energy_above_hull_meV_per_atom": 1, "magnetic_order": "antiferromagnetic"}, "run_times": {"this_property": ["Our DFT code, r²SCAN+U single point with electric field gradients (36 atoms, 100 k-points, spin-polarised): 76 s on 16 vCPUs (AMD EPYC)."]}}